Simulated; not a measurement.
{"formula": "CaAgBiSe3", "space_group": "P2_1/m", "property": "refractive index and optical absorption", "method": {"name": "r²SCAN+rVV10 by independent particles, moved to HSE06's gap, without excitons, local fields, phonons or spin–orbit coupling", "program": "dft", "known_error": "In our test on PbTe, whose gap spin–orbit coupling nearly closes, this method falsely made it a solar cell of 28% efficiency."}, "notes": ["If p, d or f levels of Bi form a band edge, spin–orbit coupling mixes them, which can brighten a weak or forbidden transition, though not one that parity forbids, and can shrink the spread between polarisations.", "The onsets share the error of HSE06's gap. In our tests on 56 compounds of Tl, Pb or Bi, HSE06 without spin–orbit coupling missed the measured gap by 0.5 eV on average, and was usually too wide.", "Coordinates of k are in the reciprocal axes of the conventional cell.", "The remaining notes are on the crystal's structure and ground state.", "r²SCAN+rVV10 puts Cu's and Ag's filled d levels too high, so such a compound's gap is typically 0.6 to 1.1 eV too narrow, and can close.", "With spin–orbit coupling a gap in r²SCAN+rVV10 is usually too narrow, so it needn't be nearer the real one than the gap without."], "caution": "Some of these results are doubtful; see the notes after them.", "values": {"refractive_index_at_long_wavelengths": 3.15, "electronic_permittivity": 9.93, "refractive_index_at_589_nm": 3.78, "refractive_index_at_589_nm_by_polarisation": {"at 39° from a": 3.59, "along b": 3.78, "at 26° from c": 3.96}, "birefringence_at_long_wavelengths": 0.205, "birefringence_at_589_nm": 0.371, "abbe_number": null, "onset_of_direct_absorption_at_1_per_μm_eV": 2.08, "onset_above_band_gap_eV": 0.39, "onset_of_direct_absorption_at_10_per_μm_eV": 2.57, "direct_absorption_at_589_nm_per_μm": 1.2, "efficiency_of_an_ideal_solar_cell_0.5_μm_thick_by_direct_absorption_percent": 17.6}, "structure": {"cell": {"a": 8.362, "b": 4.109, "c": 9.124, "beta": 102.5}, "sites": [["Ag", "2e", 0.0887, 0.25, 0.0831], ["Ca", "2e", 0.1868, 0.25, 0.7437], ["Bi", "2e", 0.6737, 0.25, 0.6652], ["Se", "2e", 0.0888, 0.25, 0.3798], ["Se", "2e", 0.5811, 0.25, 0.3421], ["Se", "2e", 0.7416, 0.25, 0.0039]], "relaxed_in": "r²SCAN+rVV10", "starting_structure": "a calculated one from the Alexandria database"}, "ground_state": {"method": "r²SCAN+rVV10", "program": "dft", "energy_above_hull_meV_per_atom": 80, "magnetic_order": "none"}, "notes_on_the_results": {"notes": ["Spin–orbit coupling takes much of HSE06's gap, so this spectrum, which lacks it, may be far from the real one.", "Every transition is moved up by 0.38 eV, which makes the least direct gap 1.77 eV, as in HSE06. The band gap in HSE06 is 1.69 eV, and without phonons nothing is absorbed between the two.", "The transition across r²SCAN+rVV10's least direct gap, at the zone-boundary point k = (0.5, 0, −0.5), is forbidden or nearly so: its Kane energy 2|p|²/m is under 0.01 eV. The first transition at that point whose mean Kane energy is 1 eV or more lies 0.32 eV higher.", "Direct absorption that is under 1 per μm, but can still matter in a thick piece, begins at the least direct gap of 1.77 eV.", "Some polarisation reaches 1 per μm at 2.04 eV, and at 2.30 eV all of them do, a spread of 0.25 eV. The first polarisation lies at 26° from a and the last nearly perpendicular to the ab plane, 72° apart.", "Up to 9 eV, the mean ε₂, smoothed by 0.1 eV, has a peak of 18 at 3.6 eV.", "Light of 589 nm lies above the direct gap, so the index there is the real part of a complex one, which we haven't tested and which can change fast with the wavelength. The mean index rises by 0.5803 from 656 to 486 nm, for an Abbe number of 4.8, which doesn't count, since the crystal absorbs at or near those wavelengths.", "Sunlight (AM1.5G) offers 22.6 mA/cm² above the band gap of 1.69 eV, of which a film 500 nm thick on a mirror, with no reflection at its front, absorbs 13.8 by direct transitions. With only the radiative loss of a perfect absorber with that gap, a film's efficiency would be 17.6%.", "Spin–orbit coupling, which is left out, narrows the least direct gap by 0.72 eV, and may move the onsets by as much. The absorption at 589 nm could then be much stronger. A solar cell's efficiency could be far from this one."]}, "run_times": {"this_property": ["HSE06 single point with band energies (12 atoms, 48 k-points, bands at 3 k-points): 37 s on 16 vCPUs (AMD EPYC).", "r²SCAN+rVV10 single point with independent-particle optics (12 atoms, 60 k-points, 30-point k-mesh for the optics, 158 bands, k·p interpolation between the k-points): 95 s on 4 vCPUs (AMD EPYC).", "r²SCAN+rVV10 single point with independent-particle optics (12 atoms, 60 k-points, 1 k-point for the optics, 29 empty bands): 38 s on 4 vCPUs (AMD EPYC).", "Together these used 19 vCPU-minutes."]}}